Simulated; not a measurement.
{"formula": "CePt3", "space_group": "Pm-3m", "property": "relaxed structure and formation energy", "method": {"name": "r²SCAN", "program": "our DFT code", "known_error": "On alloys and other crystals with few anions or none in our tests, it missed measured formation enthalpies by 0.05 eV per atom and volumes by 1.5% on average."}, "notes": ["A learned potential took the relaxation's first steps, and DFT finished it. No distortion of lower symmetry was looked for, except any that an order of spins or orbitals brings, so the crystal may be unstable against one.", "The hull is built from a list of measured and predicted phases of these elements, in the same method. Most of those were relaxed by a learned potential and then loosely by DFT, which in a few left the potential's cell as it was.", "In our tests the cohesive energies of 22 transition metals missed by 0.4 eV per atom on average, and a compound carries its elements' errors in proportion.", "The formation energy is relative to fcc Ce and fcc Pt.", "r²SCAN leaves the 4f electron of trivalent Ce at the Fermi level, which can make an insulator a metal. A partly filled 4f shell has several states in r²SCAN, and a calculation can end in one that is up to 0.1 eV per atom above the lowest."], "caution": "Some of these results are doubtful; see the notes after them.", "structure": {"cell": {"a": 4.146}, "sites": [["Ce", "1a", 0, 0, 0], ["Pt", "3c", 0, 0.5, 0.5]], "relaxed_in": "r²SCAN", "before_relaxation": {"source": "a calculated one from the Materials Project", "space_group": "Pm-3m", "cell": {"a": 4.149}, "sites": [["Ce", "1a", 0, 0, 0], ["Pt", "3c", 0, 0.5, 0.5]]}}, "values": {"formation_energy_eV_per_atom": -1.011, "energy_above_hull_meV_per_atom": 0, "cohesive_energy_eV_per_atom": 6.26, "band_gap_eV": 0.0, "states_at_fermi_level_per_eV_per_atom": null, "unenhanced_sommerfeld_coefficient_mJ_per_K2_per_mol_of_atoms": null, "density_g_per_cm3": 16.9, "volume_Å3_per_atom": 17.82, "magnetic_order": "none", "list_of_orders": [{"order": "no moments", "energy_meV_per_magnetic_atom": -0.4}, {"order": "parallel spins", "energy_meV_per_magnetic_atom": 0}], "formation_energy_with_spin_orbit_eV_per_atom": -0.972, "band_gap_with_spin_orbit_eV": 0.0, "states_at_fermi_level_with_spin_orbit_per_eV_per_atom": null, "dimensions_of_bonding": 3, "is_polar": false, "nearest_neighbours_Å": {"Ce–Pt": 2.93}, "neighbours": {"Ce": "12 Pt at 2.93 Å [cuboctahedron]", "Pt": "4 Ce at 2.93 Å and 8 Pt at 2.93 Å [cuboctahedron]"}, "lowest_mixture_of_other_formulas": [{"formula": "Ce2Pt7", "space_group": "P6_3/mmc", "share_of_atoms": 0.75, "formation_energy_eV_per_atom": -0.928, "structure_is_by_analogy": true}, {"formula": "CePt2", "space_group": "I4/mmm", "share_of_atoms": 0.25, "formation_energy_eV_per_atom": -1.124, "structure_is_by_analogy": true}], "energy_above_that_mixture_meV_per_atom": -34}, "notes_on_the_results": {"notes": ["The values with spin–orbit coupling rest on a further run, with no atom moved. All the others leave it out. In our tests on six compounds, our DFT code and VASP differed by 0.01 eV per atom on average in the coupling's effect on the formation energy. The states vary steeply with energy near the Fermi level, so their average can be far from the density at that level itself.", "Learned potentials relaxed some other structures of this formula and put them higher, and DFT didn't calculate them, so one may still be lower. The nearest is in space group P6_3/mmc, and is estimated to lie about 20 meV per atom higher.", "The relaxed crystal is itself among the listed phases, one from the Materials Project, and the Materials Project or the COD lists a sample in its space group.", "This is the lowest state found from five collinear starts. The list's distances and energies, per Ce, are from rougher runs with fewer k-points, on the structure relaxed from parallel spins. With the full k-points, and relaxed only where that promised a gain, this state lies 0.4 meV per Ce below parallel spins. Relaxing this order promised next to no gain, so its structure is the one to which the parallel start relaxed.", "No value is given for the states at the Fermi level or the Sommerfeld coefficient, since the states vary too steeply with energy there for an average to describe them."]}, "run_times": {"relaxation_and_ground_state": ["Our DFT code, r²SCAN single point, 7 runs: from 5 s (4 atoms, 500 k-points, light settings) to 42 s (4 atoms, 500 k-points, spin-polarised, light settings) on 4 vCPUs, summing to 2.0 min.", "Our DFT code, r²SCAN single point (8 atoms, 250 k-points, spin-polarised, light settings): 14 s on 16 vCPUs (Intel Xeon).", "Our DFT code, r²SCAN relaxation (4 atoms, 500 k-points, spin-polarised, 5 steps): 8 s on one H100 GPU.", "Our DFT code, r²SCAN relaxation (4 atoms, 500 k-points, spin-polarised, 5 steps): 15 s on 16 vCPUs (Intel Xeon).", "Our DFT code, r²SCAN relaxation, 2 runs (4 atoms, 3,456 k-points): 64 s (2 steps) and 3.4 min (spin-polarised, 4 steps) on 4 vCPUs (Intel Xeon).", "Our DFT code, r²SCAN single point with band energies (4 atoms, 686 k-points, bands at 118 k-points): 14 s on 4 vCPUs (Intel Xeon Platinum 8375C).", "Our DFT code, r²SCAN single point with density of states (4 atoms, 2,048 k-points): 17 s on 4 vCPUs (Intel Xeon Platinum 8488C).", "Our DFT code, r²SCAN+SOC single point with density of states (4 atoms, 2,048 k-points): 9 s on one H100 GPU.", "Together these used 36 vCPU-minutes and 17 s of an H100."]}}